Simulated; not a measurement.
{"series": "The residual resistivity of amorphous Mo–Si", "what_changes": "the share of Si", "about": "These values are gathered from the members' own records, and the series may have further members that aren't given here. A pair of members is compared in the methods that have both. The methods disagree on it if two put it in opposite orders, each by more than any stated margin, and it's otherwise too close to tell if one is within that margin. Signs are counted likewise. A percentage is null where the mean size is within the margin. Agreement between methods doesn't show that they're right.", "quantities": [{"quantity": "the residual resistivity, in µΩ·cm", "methods_and_checks": ["The Kubo–Greenwood formula on plane-wave DFT in VASP, with our own extrapolation from an added scattering rate η to none, in three glasses of about 140 atoms that a learned potential quenched, with their atoms at rest after relaxations by a learned potential and then PBEsol. The cells' scatter leaves a value unsure by several per cent or more, in all the methods alike, so close members' order is unsure. We haven't tested the size of the glass's cell, or the speed of its quench. This method missed its lab check on glasses. r²SCAN (or PBEsol, for one with moments) was off by a factor of 1.5 on average, where our limit for passing is 1.35, against the measured resistivities of 14 amorphous alloys of transition metals with Si, Al or N. It was too low for 12 of them, and sevenfold too low for the richest in Si. It also put two of Ti with Si in the wrong order, among three pairs that differ only in composition. All were of two elements, only one had N, and none had Cu, Ru, Rh, Ir, B, C, O or two transition metals."], "members": [{"member": "25.0 at.% Si", "note": "A relaxation stopped early, with forces of up to 0.15 eV/Å and pressures of up to 0.1 GPa.", "r²SCAN": 139.0, "PBEsol": 133.0, "LDA": 131.0}, {"member": "37.5 at.% Si", "r²SCAN": 170.0, "PBEsol": 162.0, "LDA": 160.0}, {"member": "66.7 at.% Si", "note": "Above about 300 µΩ·cm, localisation and the functionals' too small gaps matter, so the true value may be far higher. In our lab check, glasses with 65% of Si or more came out too low, by up to sevenfold.", "r²SCAN": 432.0, "PBEsol": 388.0, "LDA": 384.0}], "agreement": {"margin": 10.0, "all methods": {"on_each_member's_sign": {"agree": 3, "disagree": 0}, "on_each_pair's_order": {"agree": 3, "disagree": 0}}, "PBEsol against r²SCAN": {"on_each_member's_sign": {"agree": 3, "disagree": 0}, "on_each_pair's_order": {"agree": 3, "disagree": 0}, "mean_difference": -19.3, "mean_absolute_difference_as_percent_of_the_mean_size": 7.8, "mean_absolute_difference_in_changes_between_members_as_percent_of_their_mean_size": 13.0}, "LDA against r²SCAN": {"on_each_member's_sign": {"agree": 3, "disagree": 0}, "on_each_pair's_order": {"agree": 3, "disagree": 0}, "mean_difference": -22.0, "mean_absolute_difference_as_percent_of_the_mean_size": 8.9, "mean_absolute_difference_in_changes_between_members_as_percent_of_their_mean_size": 13.7}}}]}